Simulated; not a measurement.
{"formula": "ZnAlF6", "space_group": "R-3", "property": "relaxed structure and formation energy", "method": {"name": "r²SCAN", "program": "dft", "known_error": "On oxides and halides in our tests, it missed measured formation enthalpies by 0.07 eV per atom and volumes by 1% on average. Its competing phases and elements may have used any of our builds. Put on one zero, their energies agreed within 0.13 meV per atom in nine of ten, but about one magnetic run in fifty ended in another state."}, "notes": ["A learned potential took the relaxation's first steps, and DFT finished it. No distortion of lower symmetry was looked for, except any that an order of spins or orbitals brings, so the crystal may be unstable against one.", "The hull is built from a list of measured and predicted phases of these elements, in the same method. Most of those were relaxed by a learned potential and then loosely by DFT, which in a few left the potential's cell as it was.", "The states at the Fermi level are averaged over about 0.1 eV.", "The formation energy is relative to hcp Zn, fcc Al and F₂ molecules.", "Our list of phases has no other structure of this formula, so none was compared.", "Without a U, r²SCAN can turn an insulating oxide or halide with moments into a metal.", "r²SCAN can give a metal moments that are too large, or that the real one lacks, and can choose the wrong order."], "caution": "Some of these results are doubtful; see the notes after them.", "structure": {"cell": {"a": 4.836, "c": 13.038}, "sites": [["Zn", "3a", 0, 0, 0], ["Al", "3b", 0, 0, 0.5], ["F", "18f", 0.015, 0.3772, 0.2463]], "relaxed_in": "r²SCAN", "before_relaxation": {"source": "a calculated one from the Alexandria database", "space_group": "R-3", "cell": {"a": 5.018, "c": 13.242}, "sites": [["Zn", "3a", 0, 0, 0], ["Al", "3b", 0, 0, 0.5], ["F", "18f", 0.0181, 0.3913, 0.2456]]}}, "values": {"formation_energy_eV_per_atom": -2.812, "energy_above_hull_meV_per_atom": 101, "cohesive_energy_eV_per_atom": 4.1, "band_gap_eV": 0.0, "states_at_fermi_level_per_eV_per_atom": 0.96, "unenhanced_sommerfeld_coefficient_mJ_per_K2_per_mol_of_atoms": 2.27, "density_g_per_cm3": 3.89, "volume_Å3_per_atom": 11.0, "magnetic_order": "ferromagnetic", "kind_of_order_is_decided_in_this_method": true, "net_moment_μB_per_formula_unit": 1.0, "dimensions_of_bonding": 3, "is_polar": false, "nearest_neighbours_Å": {"Al–F": 1.8, "Zn–F": 1.95}, "neighbours": {"Zn": "6 F at 1.95 Å [ZnF₆ octahedron]", "Al": "6 F at 1.80 Å [AlF₆ octahedron]", "F": "1 Al at 1.80 Å and 1 Zn at 1.95 Å (Al–F–Zn 141°)"}, "shortest_distances_of_other_pairs_Å": {"Zn–Al": 3.54}, "lowest_mixture_of_other_formulas": [{"formula": "AlF3", "space_group": "R-3c", "share_of_atoms": 0.5, "formation_energy_eV_per_atom": -3.87, "structure_is_from": "the Materials Project"}, {"formula": "ZnF2", "space_group": "P4_2/mnm", "share_of_atoms": 0.375, "formation_energy_eV_per_atom": -2.591, "structure_is_from": "the Materials Project"}, {"formula": "F2", "space_group": "C2/c", "share_of_atoms": 0.125, "formation_energy_eV_per_atom": -0.048, "structure_is_from": "the Materials Project"}], "energy_above_that_mixture_meV_per_atom": 101}, "notes_on_the_results": {"notes": ["Through its 6 F, Zn shares corners with 6 Al. Through its 6 F, Al shares corners with 6 Zn.", "The Zn ions lie on a symmetry axis and, by a rough count from the net moment, may have their d level partly filled. Uniform strains that split it led to no clearly lower state, but no run started from a Jahn–Teller distortion that alternates from ion to ion. So r²SCAN could have missed a gap that needs such a distortion, or an order of the orbitals or charges."]}, "run_times": {"relaxation_and_ground_state": ["The learned potential PET-MAD, first guess at the structure, which DFT may not use (8 atoms): 14 s on 4 vCPUs (AMD EPYC).", "r²SCAN single point, 8 runs (8 atoms): from 5 s (100 k-points, spin-polarised) to 12 s (6×6×6 k-mesh, spin-polarised, light settings) on 4 vCPUs (AMD EPYC), summing to 63 s.", "r²SCAN single point, 8 runs (spin-polarised): from 9 s (8 atoms, 10×10×10 k-mesh) to 22 s (32 atoms, 98 k-points, light settings) on 16 vCPUs, summing to 2.0 min.", "r²SCAN relaxation, 2 runs (spin-polarised, 6 steps): 8 s (16 atoms, 256 k-points) and 9 s (8 atoms, 432 k-points) on 16 vCPUs (AMD EPYC).", "r²SCAN single point with band energies, 2 runs (8 atoms, 1,200 k-points, spin-polarised): 11 s (bands at 10 k-points) and 12 s (bands at 464 k-points) on 16 vCPUs.", "Together these used 49 vCPU-minutes."]}}